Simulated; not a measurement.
{"formula": "Y2ZnSe4", "space_group": "Fd-3m", "property": "vacancy", "of": {"defect": "Zn vacancy", "charge": 0}, "method": {"name": "r²SCAN+rVV10 supercell, relaxed in a fixed cell", "program": "dft", "known_error": "In 25 pure metals the vacancy's energy was 0.3 eV from the measured one on average and up to 1.1 eV off, and five vacancies other than O's in compounds with a gap were 0.2 to 1.1 eV too low; no alloy or metallic compound was checked, and of magnetic compounds only two oxides, whose O vacancies were 0.3 and 0.9 eV too high."}, "notes": ["It is in a supercell of 70 atoms that repeats every 11.4 Å.", "In the compound the chemical potential of Zn is at most its element's, and wherever it is lower, the vacancy costs less by as much.", "This functional tends to spread holes that may really be localised, with a distortion and a deep level, and no starting structure was made to localise a single one.", "Only the neutral defect was calculated, though in a crystal with a gap a charged one may cost less.", "The remaining notes are on the crystal's structure and ground state.", "A real form can lie above another if it is made at high pressure or temperature. DFT can also misrank two forms, as r²SCAN puts rutile above anatase, and hcp Co above bcc."], "caution": "The crystal's structure or ground state is in some doubt; see the notes after the results.", "values": {"formation_energy_with_its_atom_put_in_its_element_eV": 3.29, "the_same_with_no_atom_moved_eV": 3.66, "element_as": "hcp Zn (space group P6_3/mmc)", "change_of_net_moment_muB": 0.0}, "structure": {"origin_choice": 2, "cell": {"a": 11.412}, "sites": [["Y", "16c", 0, 0, 0], ["Zn", "8b", 0.375, 0.375, 0.375], ["Se", "32e", 0.2492, 0.2492, 0.2492]], "relaxed_in": "r²SCAN+rVV10", "starting_structure": "a calculated one from the Materials Project"}, "ground_state": {"method": "r²SCAN+rVV10", "program": "dft", "energy_above_hull_meV_per_atom": 47, "magnetic_order": "none"}, "notes_on_the_results": {"notes": ["Relaxing moves the nearest atoms: 4 Se by 0.08 Å outwards.", "The crystal's gap in r²SCAN+rVV10 is 0.62 eV, and the vacancy leaves 2.0 holes in the valence band or near it. Electrons or holes crowd the band of so small a cell, and an estimate of that, 0.10 eV, has been taken off the energy.", "A learned potential (PET-OMat) gave DFT its first guess, and found no other low minimum by pushing the atoms around this vacancy. A further starting structure for DFT had a new bond between two of the vacancy's anions. That gave no clearly lower form.", "The remaining notes are on the crystal's structure and ground state.", "Another structure of this formula, one built by analogy with a form of Y₂ZnS₄, in space group Pnma, lies 24 meV per atom below the crystal.", "At its size, the gap in r²SCAN+rVV10 is typically 20 to 40% too narrow, by our tests, and can be under half the real one."]}, "run_times": {"this_property": ["The learned potential PET-OMat, relaxations of a supercell with a vacancy (69 atoms, 1 defect position): 27 s on 16 vCPUs (AMD EPYC).", "r²SCAN+rVV10 relaxation in a fixed cell, 3 runs (2×2×2 k-mesh): from 29 s (70 atoms, 4 steps) to 2.0 min (69 atoms, 8 steps) on 16 vCPUs (AMD EPYC), summing to 3.1 min.", "r²SCAN+rVV10 single point, 6 runs (69 atoms): from 24 s (2×2×2 k-mesh) to 86 s (2×2×2 k-mesh, spin-polarised) on 16 vCPUs, summing to 5.8 min.", "r²SCAN+rVV10 single point, 2 runs (14 atoms): 12 s (40 k-points) and 20 s (120 k-points) on 4 vCPUs (AMD EPYC).", "Together these used 2.5 vCPU-hours.", "Its runs, timed or not, include those on the perfect crystal, but not any shared ones behind its element's energy."]}}